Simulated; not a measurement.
{"material": "amorphous SiO₂/largely crystalline HfO₂ with an oxide layer of 75% Gd and 25% Lu", "family": "dipole layers between amorphous silica and largely crystalline hafnia", "design": {"dopant": "Gd", "codopant": "Lu", "share": 25}, "added_cations_1e14_per_cm2": {"Gd": 5.44, "Lu": 1.81}, "method": "Learned potentials made this structure. NEP89 quenched the two films, and PET-MAD relaxed them, and then, with every mass set to 25 u, melted the middle of the stack at 5000 K, held it at 3200 K for 4.5 ps, cooled it to 1400 K in 9 ps and then to 100 K, and relaxed it. r²SCAN in VASP at 420 eV (PAW, Γ point, dipole correction) then relaxed it for up to 12 steps, towards 0.12 eV/Å. Atoms tagged 0 stayed where the potentials put them, and those tagged 2 moved as one body. A threshold shift is the vacuum step of a blank, which is the same stack with a layer of HfO₂, less this stack's. The learned potential is poor for open 4f shells, so it melted Y in place of Gd, and only the DFT relaxation tells the two apart. There Gd is trivalent, with its 4f electrons held in the core, so their levels are left out of the gap. Our DFT code has no PAW file of Eu, Gd or Yb with 4f in the core, so VASP calculated these cells. The undoped ones are our DFT code's.", "check_against_measurements": "This method missed its check: for six elements, differences between mean shifts were 0.32 V off, where 0.25 was allowed and predicting no change gives 0.44. That supports a large change's direction, and not its size. The other quantities are unchecked. Measured with Gd alone, in other stacks: about −0.35 V from a cap of unknown dose, though +0.11 V without the gate's silicon overlayer (Caraveo-Frescas et al., Applied Physics Letters, 2012). No measured shift was compared for Lu.", "limits": "There is no silicon channel, gate metal or fixed charge, and the layer was put at the interface by hand. The potentials have no explicit long-range electrostatics. PET-MAD's energies favour large dipoles more than r²SCAN's do, so it probably exaggerates differences between layers. The slab's free faces can set its gap. The melt's height is fixed by an assumed volume for each oxide, which the added thickness mostly repeats.", "note": "This is one small glass. Its step scatters from glass to glass by 0.6 to 1.2 V, depending on the layer, so only the mean of many is a prediction. A state's shares are of its weight inside VASP's PAW spheres, and another division would give other shares.", "zero_of_the_shifts": "The blank only adds HfO₂ to HfO₂, which should shift nothing, yet its vacuum step lies 0.26 ± 0.05 V from that of the stack with no layer, for an unknown cause. So the zero of these shifts is unsure by about that much, and those from the blank were mostly more negative than the measured ones.", "threshold_shift_of_all_cells_V": {"mean": -0.464, "standard_error": 0.085, "cells": 128, "mean_from_the_stack_with_no_layer": -0.2}, "r2SCAN": {"vacuum_step_hafnia_less_silica_eV": -0.829, "slab_gap_eV": 4.579, "highest_filled_state_shares": {"O": 0.94, "Si": 0.0, "Hf": 0.05, "Gd": 0.0, "Lu": 0.0}, "lowest_empty_state_shares": {"O": 0.15, "Si": 0.0, "Hf": 0.85, "Gd": 0.01, "Lu": 0.0}, "threshold_shift_V": -0.589, "largest_force_left_eV_per_angstrom": 0.402, "dopants": {"Gd": {"effective_coordination_number": 5.85, "oxygen_bond_angstrom": 2.308, "share_of_its_oxygens_on_Si": 0.47, "share_of_its_oxygens_on_Hf": 0.77}, "Lu": {"effective_coordination_number": 4.95, "oxygen_bond_angstrom": 2.181, "share_of_its_oxygens_on_Si": 0.7, "share_of_its_oxygens_on_Hf": 0.4}}, "Si_O_Si_bridges": 38, "oxygens_on_one_Si": 21, "O_O_bonds": 0}, "structure_from_the_learned_potentials": {"cell_angstrom": [10.5, 10.5, 29.0], "elements": "O O O O O O Si O O O O O Si Si O O Si O O Si O O Si Si O O O Si O Si Si O O O O O Si O O O Si O O Si Si Si O Si Si Si Si Si O O Si Si O O O O O Si O O Si O O O O O O O Hf O Hf Hf O Hf Hf Hf O Hf O O O O O O O Hf Hf O Hf Hf O O O O Hf O O O Hf O O O O Hf O O O O O Hf O O O Hf Hf Hf O Hf O O O Hf Hf O O O O O O O O O O Hf Hf O O O Hf O Gd Lu O O Gd O Lu Gd Gd O O Gd O Gd O O O O O O", "tags": "11011101000011110100001111110101011001101010001011111001111110011000000121112121222212212121211121221121211211122111211112222122112212222121112211111111111111111111", "positions_angstrom": [[10.137, 3.655, 11.86], [3.367, 0.412, 10.642], [5.738, 10.232, 6.198], [5.34, 9.524, 10.047], [4.778, 4.607, 13.156], [5.499, 1.634, 9.743], [6.43, 6.566, 7.426], [0.523, 6.077, 11.576], [1.25, 0.537, 7.311], [0.655, 1.933, 5.191], [3.642, 8.702, 6.636], [6.142, 5.999, 8.948], [3.892, 2.906, 16.63], [4.925, 6.471, 9.896], [10.034, 1.281, 8.993], [4.231, 9.014, 12.589], [0.728, 7.141, 7.827], [1.852, 2.148, 9.663], [9.621, 7.134, 5.281], [8.644, 1.46, 8.166], [10.139, 5.967, 7.585], [3.02, 0.403, 5.518], [4.708, 4.1, 11.617], [3.757, 10.122, 16.527], [6.807, 9.406, 12.12], [1.734, 1.426, 12.379], [0.3, 1.886, 14.621], [8.987, 6.152, 14.93], [0.461, 9.756, 5.086], [5.412, 8.814, 11.505], [0.999, 1.764, 8.348], [3.669, 2.883, 11.494], [2.16, 6.698, 7.175], [0.773, 7.47, 9.419], [6.23, 3.659, 11.129], [4.944, 6.432, 6.712], [1.363, 0.512, 5.695], [7.773, 2.57, 9.018], [9.789, 8.356, 11.712], [7.773, 0.113, 7.939], [4.57, 0.348, 9.581], [8.379, 9.39, 5.769], [3.675, 1.76, 17.808], [7.14, 9.61, 6.826], [4.124, 10.233, 6.576], [3.674, 7.267, 7.347], [3.456, 4.218, 17.576], [10.28, 2.947, 6.176], [0.539, 7.599, 11.039], [7.192, 0.465, 12.565], [2.614, 1.77, 11.058], [6.798, 2.393, 10.287], [7.769, 2.71, 14.766], [0.056, 8.493, 7.232], [9.87, 8.713, 5.779], [2.702, 8.526, 12.937], [3.965, 0.708, 15.269], [1.943, 8.3, 11.542], [5.555, 7.253, 11.172], [9.85, 7.55, 15.047], [7.055, 9.511, 14.902], [9.252, 5.818, 6.228], [8.962, 2.128, 6.714], [8.65, 0.215, 13.23], [0.329, 4.882, 12.614], [9.746, 4.379, 5.585], [3.961, 7.389, 8.942], [6.796, 8.162, 7.49], [7.65, 5.815, 6.634], [4.055, 0.388, 8.069], [0.745, 3.134, 7.491], [9.815, 5.219, 13.872], [5.227, 6.647, 22.384], [8.453, 0.948, 16.46], [6.66, 1.023, 15.421], [6.853, 7.975, 19.73], [5.226, 2.763, 23.858], [1.662, 5.552, 18.079], [3.476, 4.059, 23.488], [1.538, 0.319, 18.586], [1.727, 2.764, 23.86], [6.978, 9.31, 23.485], [10.477, 0.28, 22.099], [6.976, 2.81, 21.903], [7.554, 6.71, 14.264], [5.229, 8.015, 23.855], [5.226, 10.456, 23.91], [10.49, 1.762, 18.079], [3.474, 2.808, 21.903], [3.444, 8.171, 19.782], [3.476, 9.31, 23.485], [5.49, 10.297, 16.848], [6.974, 4.059, 23.488], [10.486, 3.218, 19.589], [8.434, 5.086, 16.007], [8.716, 4.168, 19.657], [3.476, 0.282, 22.096], [6.925, 1.793, 18.357], [8.724, 6.646, 22.386], [10.48, 8.06, 21.899], [1.754, 9.358, 19.968], [8.813, 1.619, 20.221], [10.477, 9.307, 23.486], [1.717, 1.64, 20.096], [3.478, 5.532, 22.098], [3.784, 8.597, 15.933], [5.201, 1.645, 20.307], [1.726, 6.646, 22.383], [7.333, 9.791, 18.98], [4.997, 5.832, 15.639], [5.526, 4.169, 19.428], [8.727, 8.014, 23.856], [8.726, 10.456, 23.914], [7.105, 3.095, 19.874], [5.223, 6.789, 20.21], [6.066, 1.141, 13.437], [10.477, 2.807, 21.906], [2.132, 1.106, 14.515], [0.113, 8.03, 19.708], [5.469, 0.307, 18.844], [3.51, 9.857, 18.259], [5.228, 1.396, 22.385], [3.478, 8.059, 21.901], [1.726, 5.205, 23.911], [5.226, 5.206, 23.912], [8.72, 0.618, 18.404], [1.726, 1.396, 22.387], [8.728, 2.765, 23.86], [10.222, 9.753, 18.623], [1.701, 6.846, 20.252], [8.723, 5.205, 23.914], [6.975, 5.532, 22.098], [0.623, 7.305, 17.87], [6.98, 8.06, 21.9], [1.726, 8.014, 23.854], [6.979, 0.284, 22.097], [1.727, 10.455, 23.913], [3.107, 5.244, 14.529], [10.475, 4.06, 23.489], [1.947, 10.444, 16.453], [3.359, 6.881, 18.255], [8.739, 7.268, 20.138], [8.728, 1.397, 22.388], [10.474, 5.532, 22.1], [3.533, 3.128, 19.724], [8.588, 8.576, 13.492], [1.684, 4.302, 19.756], [2.718, 7.162, 13.839], [9.557, 2.988, 16.102], [6.485, 7.426, 17.78], [5.892, 8.02, 15.809], [5.127, 5.714, 17.989], [10.032, 1.731, 12.528], [5.442, 2.925, 16.098], [5.179, 9.273, 20.076], [1.514, 8.006, 15.792], [0.165, 4.255, 17.717], [6.518, 4.47, 14.691], [7.652, 1.43, 11.309], [1.771, 4.536, 13.268], [1.909, 9.604, 13.896], [1.934, 5.858, 16.011], [2.891, 3.066, 15.322], [4.174, 5.212, 10.557]]}, "structure_after_r2SCAN": {"cell_angstrom": [10.5, 10.5, 29.0], "elements": "O O O O O O Si O O O O O Si Si O O Si O O Si O O Si Si O O O Si O Si Si O O O O O Si O O O Si O O Si Si Si O Si Si Si Si Si O O Si Si O O O O O Si O O Si O O O O O O O Hf O Hf Hf O Hf Hf Hf O Hf O O O O O O O Hf Hf O Hf Hf O O O O Hf O O O Hf O O O O Hf O O O O O Hf O O O Hf Hf Hf O Hf O O O Hf Hf O O O O O O O O O O Hf Hf O O O Hf O Gd Lu O O Gd O Lu Gd Gd O O Gd O Gd O O O O O O", "tags": "11011101000011110100001111110101011001101010001011111001111110011000000121112121222212212121211121221121211211122111211112222122112212222121112211111111111111111111", "positions_angstrom": [[10.372, 3.724, 11.736], [3.385, 0.398, 10.659], [5.738, 10.232, 6.198], [5.397, 9.536, 10.007], [4.926, 4.57, 13.054], [5.506, 1.635, 9.683], [6.43, 6.566, 7.426], [0.609, 6.212, 11.699], [1.25, 0.537, 7.311], [0.655, 1.933, 5.191], [3.642, 8.702, 6.636], [6.142, 5.999, 8.948], [4.263, 2.831, 16.408], [4.914, 6.454, 9.88], [10.036, 1.276, 8.969], [4.408, 9.069, 12.569], [0.728, 7.141, 7.827], [1.888, 2.122, 9.635], [9.621, 7.134, 5.281], [8.644, 1.46, 8.166], [10.139, 5.967, 7.585], [3.02, 0.403, 5.518], [4.743, 4.049, 11.536], [4.033, 10.151, 16.409], [6.965, 9.319, 12.0], [1.73, 1.46, 12.396], [0.642, 1.959, 14.794], [9.243, 6.071, 14.798], [0.461, 9.756, 5.086], [5.526, 8.8, 11.442], [0.999, 1.764, 8.348], [3.715, 2.832, 11.448], [2.16, 6.698, 7.175], [0.848, 7.441, 9.405], [6.277, 3.635, 11.071], [4.944, 6.432, 6.712], [1.363, 0.512, 5.695], [7.774, 2.606, 8.948], [9.988, 8.49, 11.626], [7.773, 0.113, 7.939], [4.571, 0.346, 9.578], [8.379, 9.39, 5.769], [4.054, 1.665, 17.578], [7.14, 9.61, 6.826], [4.124, 10.233, 6.576], [3.674, 7.267, 7.347], [3.825, 4.132, 17.387], [10.28, 2.947, 6.176], [0.705, 7.664, 11.011], [7.359, 0.375, 12.406], [2.595, 1.752, 11.057], [6.818, 2.373, 10.213], [8.263, 2.623, 14.396], [0.056, 8.493, 7.232], [9.87, 8.713, 5.779], [2.889, 8.527, 12.873], [4.197, 0.689, 15.115], [2.157, 8.29, 11.462], [5.562, 7.23, 11.144], [10.09, 7.475, 14.893], [7.343, 9.406, 14.783], [9.252, 5.818, 6.228], [8.962, 2.128, 6.714], [8.813, 0.125, 13.061], [0.597, 4.879, 12.56], [9.746, 4.379, 5.585], [3.961, 7.389, 8.942], [6.796, 8.162, 7.49], [7.65, 5.815, 6.634], [4.055, 0.388, 8.069], [0.745, 3.134, 7.491], [10.178, 5.0, 13.966], [5.578, 6.514, 22.192], [8.78, 0.899, 16.291], [7.044, 0.911, 15.264], [7.203, 7.886, 19.554], [5.577, 2.63, 23.665], [2.032, 5.496, 17.982], [3.827, 3.926, 23.295], [1.843, 0.212, 18.461], [2.078, 2.63, 23.667], [7.329, 9.177, 23.293], [10.828, 0.147, 21.907], [7.327, 2.676, 21.711], [7.896, 6.562, 13.947], [5.58, 7.882, 23.663], [5.577, 10.322, 23.717], [10.808, 1.689, 17.975], [3.826, 2.675, 21.71], [3.811, 8.076, 19.609], [3.828, 9.176, 23.293], [5.805, 10.277, 16.653], [7.325, 3.926, 23.295], [10.864, 3.118, 19.49], [8.576, 5.089, 15.914], [9.077, 4.001, 19.436], [3.828, 0.148, 21.903], [7.278, 1.689, 18.164], [9.076, 6.512, 22.193], [10.831, 7.926, 21.706], [2.101, 9.227, 19.789], [9.129, 1.468, 20.06], [10.828, 9.174, 23.294], [2.053, 1.528, 19.949], [3.829, 5.399, 21.906], [4.06, 8.608, 15.822], [5.584, 1.509, 20.125], [2.077, 6.512, 22.191], [7.691, 9.701, 18.812], [5.306, 5.837, 15.416], [5.916, 4.051, 19.269], [9.078, 7.881, 23.664], [9.077, 10.323, 23.722], [7.459, 2.957, 19.708], [5.593, 6.681, 20.025], [6.305, 1.067, 13.369], [10.829, 2.674, 21.713], [2.366, 1.092, 14.414], [0.447, 7.935, 19.551], [5.842, 0.191, 18.667], [3.862, 9.808, 18.14], [5.579, 1.263, 22.192], [3.829, 7.925, 21.708], [2.077, 5.072, 23.718], [5.577, 5.072, 23.72], [9.062, 0.524, 18.234], [2.078, 1.262, 22.194], [9.079, 2.631, 23.668], [10.54, 9.658, 18.497], [2.043, 6.733, 20.059], [9.074, 5.072, 23.721], [7.326, 5.398, 21.905], [0.927, 7.204, 17.748], [7.331, 7.927, 21.707], [2.077, 7.88, 23.662], [7.33, 0.15, 21.905], [2.079, 10.321, 23.72], [3.378, 5.231, 14.427], [10.827, 3.926, 23.297], [2.233, 10.417, 16.382], [3.737, 6.791, 18.095], [9.08, 7.155, 19.96], [9.08, 1.263, 22.196], [10.825, 5.398, 21.907], [3.904, 3.027, 19.522], [8.811, 8.509, 13.359], [2.052, 4.204, 19.628], [2.952, 7.149, 13.751], [9.839, 3.065, 16.167], [6.795, 7.42, 17.593], [6.091, 7.996, 15.679], [5.545, 5.599, 17.792], [9.967, 2.0, 12.924], [5.832, 2.859, 15.883], [5.54, 9.157, 19.896], [1.765, 7.974, 15.711], [0.535, 4.222, 17.641], [6.807, 4.383, 14.394], [7.695, 1.376, 11.168], [2.078, 4.56, 13.109], [2.091, 9.587, 13.832], [2.231, 5.804, 15.918], [3.246, 3.056, 15.131], [4.18, 5.169, 10.502]]}, "run_times": ["melt and quench of 2 cells with the learned potential PET-MAD, 64 runs (164 atoms): 1,991 to 5,593 s each on 4 vCPUs (AMD EPYC, Intel Xeon).", "r²SCAN relaxation in VASP, 128 runs (164 atoms): 2,190 to 6,919 s each on 16 vCPUs (AMD EPYC, Intel Xeon).", "a step, with no result as it stopped with an error, 8 runs: 3,705 to 4,633 s each on 16 vCPUs (AMD EPYC, Intel Xeon)."]}